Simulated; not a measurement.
{"formula": "Tl3MoBr2Cl6", "space_group": "P-1", "property": "effective masses", "method": {"name": "r²SCAN+U+rVV10 without spin–orbit coupling or phonons, as the bare bands' conductivity masses, averaged over each edge's carriers at 300 K", "program": "The DFT code and BoltzTraP2 26.3.1", "known_error": "We have no test on magnets, whose masses depend strongly on the functional and the U."}, "notes": ["A carrier's mass is the harmonic mean over directions.", "The distance to the next band is the least at one k-point, among the states within 0.1 eV of the edge.", "Spin–orbit coupling on its heavy atoms can change the masses markedly.", "The moments are held in their order, which a real crystal may have lost at 300 K. Another order, even of nearly the same energy, can halve or double a heavy mass.", "Values are capped at 50 mₑ. A heavier mass is only rough, and the interpolation's noise can make it far too light.", "These masses can depend strongly on the U, and with the same U two codes differed by a quarter in one of our tests. Real carriers in such a crystal may hop as small polarons, which are left out.", "The remaining notes are on the crystal's structure and ground state.", "r²SCAN+U+rVV10 can choose the wrong magnetic order, or give one to a crystal that really has none."], "caution": "The crystal's structure or ground state is in some doubt; see the notes after the results.", "structure": {"cell": {"a": 6.271, "b": 7.033, "c": 8.009, "alpha": 77.18, "beta": 75.2, "gamma": 88.78}, "sites": [["Tl", "1a", 0, 0, 0], ["Tl", "1c", 0, 0.5, 0], ["Tl", "1f", 0.5, 0, 0.5], ["Mo", "1g", 0, 0.5, 0.5], ["Br", "2i", 0.4774, 0.134, 0.1828], ["Cl", "2i", 0.0943, 0.7807, 0.6154], ["Cl", "2i", 0.2715, 0.3037, 0.6341], ["Cl", "2i", 0.2716, 0.6288, 0.2208]], "relaxed_in": "r²SCAN+U+rVV10 (U = 2.7 eV on Mo)", "starting_structure": "a calculated one from the Alexandria database"}, "values": {"electron_mass_mₑ": 1.7, "electron_masses_by_direction_mₑ": {"at 10° from the normal to the ab plane": 0.91, "at 21° from the normal to the bc plane": 2.5, "at 21° from b": 3.3}, "electron_density_of_states_mass_mₑ": 2.4, "effective_density_of_conduction_states_at_300_K_per_cm3": 9.5e+19, "distance_to_the_next_conduction_band_of_its_spin_eV": 0.0, "hole_mass_mₑ": 2.6, "hole_masses_by_direction_mₑ": {"at 2° from c": 0.91, "at 3° from the normal to the bc plane": 28, "normal to the ac plane": "over 50"}, "hole_density_of_states_mass_mₑ": 4.6, "effective_density_of_valence_states_at_300_K_per_cm3": 2.5e+20, "distance_to_the_next_valence_band_of_its_spin_eV": 0.22}, "ground_state": {"method": "r²SCAN+U+rVV10", "program": "dft", "energy_above_hull_meV_per_atom": 70, "magnetic_order": "antiferromagnetic"}, "notes_on_the_results": {"notes": ["Holes: 0.91 mₑ at 2° from c, 27.7 at 3° from the normal to the bc plane and 580 normal to the ac plane, with a harmonic mean of 2.64. Their density-of-states mass, with all bands and valleys, is 4.63 mₑ. At the edge's own wavevector, the next band of its spin lies 0.33 eV lower. Among the states within 0.1 eV of the edge, that vertical distance falls to about 0.22 eV.", "The magnetic cell is twice as large as the crystal's primitive cell. That folds the bands, so the next band can be the same one, brought from another wavevector.", "The remaining notes are on the crystal's structure and ground state.", "The crystal's relaxation began in space group C2/m with 12 atoms in the primitive cell, and didn't keep that symmetry.", "The gap in r²SCAN+U+rVV10 may be too narrow, but a U on Mo or W can also open a gap in a crystal that is really a metal."]}, "run_times": {"this_property": ["r²SCAN+U+rVV10 single point with band energies, 6 runs (24 atoms, 80 k-points, spin-polarised): from 32 s (bands at 1 k-point) to 2.4 min (bands at 320 k-points) on 16 vCPUs (Intel Xeon), summing to 10 min.", "BoltzTraP2, band interpolation and Boltzmann transport (24 atoms, 8 bands, 564 irreducible k-points): 7 s on 4 vCPUs (Intel Xeon).", "Together these used 2.8 vCPU-hours."]}}